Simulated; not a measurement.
{"formula": "KNbO3", "space_group": "Pm-3m", "property": "the elastic constants, and the bulk, shear and Young's moduli", "method": {"name": "small strains, starting from the crystal as relaxed in optB86b-vdW", "program": "VASP 6.6.1", "run_in": "optB86b-vdW", "as_run": ["VASP strained the relaxed crystal, in optB86b-vdW."], "in_general": "The cell is strained slightly along each independent direction, its atoms are relaxed, and the elastic constants are read from the stresses, in the ground state's own method and magnetic order. The moduli are Hill's means for a dense polycrystal at 0 K. They say how a perfect crystal gives at first, and nothing of when it yields or breaks. Our DFT code, VASP or ABINIT gives the forces and stresses, and our own scripts fit the constants to them. Outside our DFT code they also relax the atoms, and they correct VASP's stress for its cutoff."}, "notes": ["VASP strained the relaxed crystal, in optB86b-vdW."], "values": {"bulk_modulus_in_GPa": 185, "shear_modulus_in_GPa": 119, "Young's_modulus_in_GPa": 294}, "structure": {"cell": {"a": 4.004}, "sites": [["K", "1a", 0, 0, 0], ["Nb", "1b", 0.5, 0.5, 0.5], ["O", "3c", 0, 0.5, 0.5]], "relaxed_in": "optB86b-vdW", "starting_structure": "a calculated one from the Materials Project"}, "notes_on_the_results": {"notes": ["Elastic constants in GPa (atoms relaxed under strains of about 1%): C₁₁ = 407, C₁₂ = 74.7, C₄₄ = 94.9.", "A polycrystal, by Hill's mean: bulk modulus 185 GPa, shear modulus 119 GPa, Young's modulus 294 GPa, Poisson's ratio 0.24."]}, "run_times": {"this_calculation": ["The learned potential PET-OMat, finite-difference Hessian to precondition DFT's relaxation, 2 runs (5 atoms): 1 s each on 4 vCPUs (AMD EPYC).", "VASP, optB86b-vdW relaxation in a fixed cell for the elastic constants, 2 runs (5 atoms, 7×7×7 k-mesh, 1 step): 39 s to 1.7 min each on 16 vCPUs.", "Together these used 38 vCPU-minutes."]}}